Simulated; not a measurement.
{"formula": "Ti12In3Sn", "space_group": "Pmmm", "property": "Bader charges", "method": {"name": "r²SCAN, with Bader's analysis of the density", "program": "our DFT code", "known_error": "In our tests on over 100 crystals, our DFT code's and VASP's mean charges of an element differed by 0.01 e in the median, and by about 0.3 e at most, in perchlorates, where our DFT code's match a calculation with all the electrons."}, "notes": ["A Bader charge is not an oxidation state: in a salt it's usually smaller, and in an alloy it also counts how the atoms share the space.", "Our own script averages the atoms' charges, and gives any maximum of the density on a bond between two like atoms of a non-metal or metalloid to those atoms.", "Electrons between the atoms, as in an electride, count as an atom's unless the density has a maximum there.", "The values leave out spin–orbit coupling.", "The remaining notes are on the crystal's structure and ground state.", "r²SCAN can give a metal moments that are too large, or that the real one lacks, and can choose the wrong order."], "caution": "The crystal's structure or ground state is in some doubt; see the notes after the results.", "structure": {"cell": {"a": 5.28, "b": 5.276, "c": 10.556}, "sites": [["Ti", "2i", 0.2497, 0, 0], ["Ti", "2j", 0.2502, 0, 0.5], ["Ti", "2r", 0, 0.5, 0.1248], ["Ti", "2r", 0, 0.5, 0.3752], ["Ti", "4v", 0.5, 0.25, 0.2501], ["In", "1f", 0.5, 0.5, 0], ["In", "2q", 0, 0, 0.2504], ["Sn", "1h", 0.5, 0.5, 0.5]], "relaxed_in": "r²SCAN", "starting_structure": "a calculated one from the Alexandria database"}, "values": {"mean_charges_e": {"Ti": 0.58, "In": -1.7, "Sn": -1.84}, "mean_basin_volumes_Å3": {"Ti": 15.1, "In": 27.8, "Sn": 29.3}}, "ground_state": {"method": "r²SCAN", "program": "our DFT code", "energy_above_hull_meV_per_atom": 14, "magnetic_order": "ferromagnetic", "kind_of_order_is_decided_in_this_method": false}, "notes_on_the_results": {"notes": ["The remaining notes are on the crystal's structure and ground state.", "The magnetic order is undecided, since the lowest states are too close to rank with confidence."]}, "run_times": {"this_property": ["Our DFT code, r²SCAN single point with Bader charges, 2 runs (16 atoms, 300 k-points, spin-polarised): 57 to 96 s each on 16 vCPUs (AMD EPYC)."]}}